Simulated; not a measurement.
{"material": "amorphous SiO₂/largely crystalline HfO₂ with an oxide layer of 50% Ti and 50% U", "family": "dipole layers between amorphous silica and largely crystalline hafnia", "design": {"dopant": "U", "codopant": "Ti", "share": 50}, "added_cations_1e14_per_cm2": {"Ti": 3.63, "U": 3.63}, "method": "Learned potentials made this structure. NEP89 quenched the two films, and PET-MAD relaxed them, and then, with every mass set to 25 u, melted the middle of the stack at 5000 K, held it at 3200 K for 4.5 ps, cooled it to 1400 K in 9 ps and then to 100 K, and relaxed it. r²SCAN at 500 eV (PAW, Γ point, dipole correction) then relaxed it for up to 12 steps, towards 0.12 eV/Å. Atoms tagged 0 stayed where the potentials put them, and those tagged 2 moved as one body. The undoped stacks' and crystalline oxides' values were calculated beforehand in the DFT code, with the same PAW files. A threshold shift is the vacuum step of a blank, which is the same stack with a layer of HfO₂, less this stack's.", "check_against_measurements": "This method missed its check: for six elements, differences between mean shifts were 0.32 V off, where 0.25 was allowed and predicting no change gives 0.44. That supports a large change's direction, and not its size. The other quantities are unchecked. Measured with Ti alone, in other stacks: about +0.25 V for 1 nm of its oxide (Maeng et al., Applied Physics Letters 96, 082905, 2010). No measured shift was compared for U.", "limits": "There is no silicon channel, gate metal or fixed charge, and the layer was put at the interface by hand. The potentials have no explicit long-range electrostatics. PET-MAD's energies favour large dipoles more than r²SCAN's do, so it probably exaggerates differences between layers. The slab's free faces can set its gap. The melt's height is fixed by an assumed volume for each oxide, which the added thickness mostly repeats.", "note": "This is one small glass. Its step scatters from glass to glass by 0.6 to 1.2 V, depending on the layer, so only the mean of many is a prediction. A state's shares are as the DFT code divides it among the atoms, and another division would give other shares.", "zero_of_the_shifts": "The blank only adds HfO₂ to HfO₂, which should shift nothing, yet its vacuum step lies 0.26 ± 0.05 V from that of the stack with no layer, for an unknown cause. So the zero of these shifts is unsure by about that much, and those from the blank were mostly more negative than the measured ones. This layer's mean shift is negative from the blank and positive from the stack with no layer, so the calculation doesn't show which way it moves a threshold.", "threshold_shift_of_all_cells_V": {"mean": -0.193, "standard_error": 0.068, "cells": 116, "mean_from_the_stack_with_no_layer": 0.072}, "r2SCAN": {"vacuum_step_hafnia_less_silica_eV": -1.096, "slab_gap_eV": 1.373, "highest_filled_state_shares": {"Si": 0.0, "O": 0.94, "Hf": 0.06, "Ti": 0.0, "U": 0.0}, "lowest_empty_state_shares": {"Si": 0.0, "O": 0.13, "Hf": 0.01, "Ti": 0.0, "U": 0.86}, "threshold_shift_V": -0.879, "largest_force_left_eV_per_angstrom": 0.099, "dopants": {"Ti": {"effective_coordination_number": 4.32, "oxygen_bond_angstrom": 1.861, "share_of_its_oxygens_on_Si": 0.21, "share_of_its_oxygens_on_Hf": 0.53}, "U": {"effective_coordination_number": 4.58, "oxygen_bond_angstrom": 2.03, "share_of_its_oxygens_on_Si": 0.1, "share_of_its_oxygens_on_Hf": 0.57}}, "Si_O_Si_bridges": 44, "oxygens_on_one_Si": 8, "O_O_bonds": 0}, "structure_from_the_learned_potentials": {"cell_angstrom": [10.5, 10.5, 30.0], "elements": "Si Si O O O Si O Si Si O O Si O O Si O O O O O O Si O O Si Si Si Si O O O Si O O O O Si O Si O O O O O Si O O O Si O O Si O Si O O Si O O O Si O Si O O O O O Si O Si O O O O Hf O Hf O Hf O O Hf O Hf Hf O O Hf O O O Hf O Hf O Hf O O O Hf O Hf O Hf Hf O Hf O O O O O O O O O O O O Hf O O O O Hf Hf O O Hf O O O Hf Hf Hf O Hf O O Hf O O O O Ti O O O O U O O O U Ti O O O O O O O U O U O Ti O O Ti O", "tags": "0110110001000111101101101011110110011101111111001001001110100000110001002121111122221222211212122111112211122121112121212212121212222122211122111111111111111111111111111111", "positions_angstrom": [[5.265, 9.789, 6.288], [7.524, 5.808, 9.31], [0.313, 7.852, 12.078], [4.364, 3.748, 6.693], [8.616, 5.39, 10.441], [1.339, 4.757, 12.767], [2.082, 4.79, 7.344], [4.171, 7.804, 8.302], [0.012, 1.104, 7.015], [8.813, 1.491, 12.622], [4.382, 6.175, 8.021], [0.307, 8.926, 6.024], [2.952, 1.602, 7.498], [2.508, 9.802, 17.801], [9.536, 8.458, 11.32], [7.739, 3.89, 12.631], [6.326, 6.223, 12.623], [5.263, 8.869, 7.666], [9.635, 3.045, 10.865], [9.705, 10.051, 11.257], [6.665, 4.502, 8.814], [3.914, 8.472, 11.438], [1.803, 2.942, 9.225], [0.81, 10.486, 6.127], [10.041, 0.439, 12.555], [8.231, 9.89, 6.261], [1.601, 7.56, 13.023], [6.67, 7.432, 11.626], [2.837, 4.318, 12.406], [3.599, 1.874, 12.258], [0.596, 0.721, 8.513], [8.291, 2.701, 11.693], [5.609, 6.867, 17.219], [3.448, 6.298, 5.652], [4.139, 8.991, 5.362], [8.119, 8.046, 12.0], [2.601, 0.729, 11.73], [7.134, 2.418, 10.573], [2.056, 1.378, 8.831], [2.96, 7.372, 12.138], [9.494, 8.028, 9.792], [9.789, 10.003, 13.877], [6.59, 6.905, 10.082], [5.145, 3.596, 13.521], [9.99, 4.531, 10.376], [1.104, 0.912, 12.365], [1.498, 8.148, 5.233], [10.365, 4.466, 8.82], [10.344, 3.522, 15.102], [6.758, 9.815, 5.602], [2.825, 8.132, 7.443], [6.022, 3.288, 9.759], [8.307, 6.558, 8.113], [2.994, 7.885, 5.836], [3.896, 8.186, 9.84], [2.67, 0.659, 10.102], [4.138, 3.4, 12.25], [8.932, 0.849, 6.652], [0.473, 3.696, 13.603], [9.318, 9.075, 5.334], [3.603, 5.219, 6.913], [0.397, 2.699, 6.905], [4.455, 2.186, 7.3], [5.073, 0.924, 6.463], [4.93, 3.784, 10.867], [0.622, 5.118, 11.348], [5.297, 2.321, 8.699], [10.45, 8.149, 7.442], [1.056, 3.74, 8.013], [5.481, 8.501, 11.863], [9.045, 8.014, 8.272], [8.076, 9.159, 7.694], [2.17, 5.703, 24.708], [3.26, 3.846, 15.571], [9.165, 5.703, 24.704], [9.021, 8.53, 19.573], [7.684, 7.076, 18.678], [3.852, 5.855, 20.622], [7.922, 0.407, 15.822], [7.429, 5.752, 20.588], [9.158, 2.894, 24.764], [2.164, 0.452, 24.714], [0.416, 1.744, 24.342], [0.42, 0.491, 22.758], [9.372, 3.387, 19.287], [9.172, 9.582, 23.244], [9.17, 0.454, 24.715], [0.415, 3.217, 22.955], [3.917, 6.993, 24.34], [2.152, 4.699, 21.054], [7.434, 4.272, 19.197], [5.667, 8.143, 24.767], [5.925, 9.844, 15.651], [5.663, 0.452, 24.7], [0.558, 6.231, 17.281], [7.425, 0.486, 22.758], [2.168, 4.33, 23.236], [3.737, 7.229, 18.953], [4.408, 4.629, 18.944], [5.737, 6.936, 20.596], [7.498, 6.732, 16.546], [9.523, 7.312, 16.473], [9.162, 4.328, 23.238], [7.403, 5.739, 22.758], [0.512, 6.038, 20.704], [7.551, 0.627, 20.661], [2.234, 10.023, 21.046], [5.66, 4.333, 23.24], [2.17, 2.895, 24.764], [9.158, 9.777, 21.103], [2.167, 8.145, 24.766], [8.958, 1.903, 20.43], [0.745, 10.134, 16.158], [4.388, 9.562, 19.884], [7.422, 8.463, 22.955], [5.855, 3.524, 16.664], [5.662, 5.701, 24.718], [9.243, 4.544, 21.109], [3.905, 0.484, 22.752], [7.389, 8.391, 15.428], [5.668, 9.574, 23.237], [5.66, 2.893, 24.764], [0.656, 2.328, 15.823], [3.918, 8.459, 22.947], [8.807, 3.062, 14.904], [3.912, 1.744, 24.334], [7.546, 2.363, 16.184], [3.914, 3.207, 22.939], [2.113, 7.369, 16.458], [7.416, 6.992, 24.342], [0.42, 8.463, 22.945], [0.422, 5.74, 22.753], [7.41, 3.213, 22.945], [2.424, 8.7, 19.552], [0.42, 6.997, 24.336], [2.169, 9.581, 23.238], [3.921, 5.736, 22.756], [5.644, 8.198, 18.904], [4.716, 5.983, 14.959], [3.988, 2.129, 17.574], [7.413, 1.746, 24.336], [9.172, 8.143, 24.767], [1.678, 8.66, 14.186], [7.121, 9.375, 19.766], [2.373, 5.18, 17.626], [2.476, 9.073, 15.812], [0.515, 7.722, 19.063], [5.633, 4.432, 21.12], [9.12, 7.0, 20.863], [5.756, 9.638, 17.481], [5.429, 3.016, 19.195], [6.649, 1.642, 18.757], [7.378, 5.317, 15.208], [3.297, 9.826, 12.062], [3.793, 5.691, 16.492], [4.458, 2.525, 15.874], [0.804, 2.063, 18.595], [5.736, 1.323, 15.222], [8.817, 2.684, 17.557], [3.526, 2.07, 19.921], [5.656, 1.279, 21.017], [2.228, 7.19, 20.965], [1.387, 6.097, 13.681], [1.866, 1.39, 17.215], [0.026, 5.12, 18.907], [9.4, 9.485, 15.842], [4.16, 9.005, 15.255], [3.883, 0.606, 20.81], [9.177, 9.586, 17.782], [2.941, 0.94, 15.684], [6.571, 4.811, 13.65], [0.013, 4.856, 15.995]]}, "structure_after_r2SCAN": {"cell_angstrom": [10.5, 10.5, 30.0], "elements": "Si Si O O O Si O Si Si O O Si O O Si O O O O O O Si O O Si Si Si Si O O O Si O O O O Si O Si O O O O O Si O O O Si O O Si O Si O O Si O O O Si O Si O O O O O Si O Si O O O O Hf O Hf O Hf O O Hf O Hf Hf O O Hf O O O Hf O Hf O Hf O O O Hf O Hf O Hf Hf O Hf O O O O O O O O O O O O Hf O O O O Hf Hf O O Hf O O O Hf Hf Hf O Hf O O Hf O O O O Ti O O O O U O O O U Ti O O O O O O O U O U O Ti O O Ti O", "tags": "0110110001000111101101101011110110011101111111001001001110100000110001002121111122221222211212122111112211122121112121212212121212222122211122111111111111111111111111111111", "positions_angstrom": [[5.265, 9.789, 6.288], [7.554, 5.786, 9.32], [0.252, 7.715, 12.173], [4.364, 3.748, 6.693], [8.641, 5.339, 10.452], [1.426, 4.619, 12.785], [2.082, 4.79, 7.344], [4.171, 7.804, 8.302], [0.012, 1.104, 7.015], [8.811, 1.339, 12.522], [4.382, 6.175, 8.021], [0.307, 8.926, 6.024], [2.952, 1.602, 7.498], [2.719, 9.452, 17.794], [9.563, 8.4, 11.331], [7.894, 3.778, 12.672], [6.506, 6.155, 12.686], [5.263, 8.869, 7.666], [9.644, 2.951, 10.798], [9.886, 9.963, 11.257], [6.665, 4.502, 8.814], [3.896, 8.405, 11.454], [1.804, 2.94, 9.225], [0.81, 10.486, 6.127], [10.124, 0.39, 12.547], [8.231, 9.89, 6.261], [1.578, 7.424, 13.065], [6.697, 7.376, 11.66], [2.953, 4.295, 12.428], [3.674, 1.826, 12.204], [0.596, 0.721, 8.513], [8.322, 2.602, 11.655], [6.012, 6.45, 17.204], [3.448, 6.298, 5.652], [4.139, 8.991, 5.362], [8.104, 8.11, 11.992], [2.645, 0.698, 11.705], [7.125, 2.397, 10.568], [2.056, 1.378, 8.831], [2.911, 7.318, 12.135], [9.506, 7.981, 9.797], [9.922, 10.01, 13.912], [6.616, 6.862, 10.116], [5.307, 3.446, 13.435], [10.005, 4.46, 10.383], [1.168, 0.919, 12.366], [1.498, 8.148, 5.233], [10.365, 4.466, 8.82], [10.602, 3.252, 15.154], [6.758, 9.815, 5.602], [2.825, 8.132, 7.443], [6.037, 3.284, 9.743], [8.307, 6.558, 8.113], [2.994, 7.885, 5.836], [3.902, 8.162, 9.849], [2.688, 0.639, 10.082], [4.224, 3.345, 12.223], [8.932, 0.849, 6.652], [0.715, 3.479, 13.66], [9.318, 9.075, 5.334], [3.603, 5.219, 6.913], [0.397, 2.699, 6.905], [4.455, 2.186, 7.3], [5.073, 0.924, 6.463], [4.953, 3.805, 10.836], [0.65, 4.957, 11.393], [5.297, 2.321, 8.699], [10.45, 8.149, 7.442], [1.056, 3.74, 8.013], [5.45, 8.372, 11.926], [9.045, 8.014, 8.272], [8.076, 9.159, 7.694], [2.507, 5.211, 24.684], [3.631, 3.596, 15.528], [9.503, 5.211, 24.68], [9.379, 8.114, 19.531], [8.06, 6.667, 18.646], [4.17, 5.426, 20.592], [8.135, 0.024, 15.989], [7.8, 5.328, 20.569], [9.496, 2.402, 24.74], [2.502, -0.04, 24.69], [0.754, 1.252, 24.318], [0.758, -0.001, 22.734], [9.741, 2.956, 19.254], [9.51, 9.09, 23.22], [9.508, -0.038, 24.692], [0.753, 2.725, 22.932], [4.255, 6.501, 24.316], [2.49, 4.255, 21.012], [7.748, 3.85, 19.208], [6.005, 7.651, 24.743], [6.188, 9.477, 15.645], [6.0, -0.04, 24.676], [0.888, 5.908, 17.286], [7.763, -0.006, 22.734], [2.506, 3.838, 23.213], [4.076, 6.818, 18.872], [4.715, 4.262, 18.906], [6.081, 6.479, 20.558], [7.91, 6.346, 16.521], [9.885, 7.067, 16.442], [9.5, 3.836, 23.214], [7.741, 5.247, 22.734], [0.846, 5.583, 20.699], [7.878, 0.187, 20.644], [2.559, 9.575, 21.007], [5.998, 3.841, 23.217], [2.507, 2.403, 24.741], [9.47, 9.332, 21.073], [2.505, 7.653, 24.742], [9.232, 1.476, 20.375], [0.962, 9.995, 16.179], [4.724, 9.105, 19.896], [7.76, 7.971, 22.931], [6.137, 3.2, 16.614], [6.0, 5.209, 24.695], [9.6, 4.1, 21.075], [4.243, -0.008, 22.729], [7.7, 8.045, 15.459], [6.006, 9.082, 23.213], [5.998, 2.401, 24.741], [1.057, 2.213, 15.968], [4.256, 7.967, 22.923], [9.147, 2.599, 14.901], [4.25, 1.252, 24.31], [7.812, 2.021, 16.18], [4.252, 2.715, 22.915], [2.487, 7.031, 16.446], [7.754, 6.5, 24.318], [0.758, 7.971, 22.921], [0.76, 5.248, 22.729], [7.748, 2.721, 22.922], [2.752, 8.273, 19.509], [0.758, 6.505, 24.312], [2.507, 9.089, 23.215], [4.259, 5.244, 22.732], [6.0, 7.773, 18.878], [4.976, 5.742, 14.99], [4.254, 1.903, 17.584], [7.751, 1.254, 24.312], [9.51, 7.651, 24.744], [1.684, 8.453, 14.306], [7.469, 8.984, 19.658], [2.622, 4.784, 17.571], [2.737, 8.801, 15.831], [0.854, 7.319, 19.008], [5.912, 3.936, 21.08], [9.464, 6.581, 20.837], [5.899, 9.212, 17.45], [5.732, 2.604, 19.256], [6.92, 1.27, 18.628], [7.644, 4.951, 15.205], [3.295, 9.776, 12.055], [4.15, 5.365, 16.575], [4.747, 2.206, 15.847], [1.085, 1.753, 18.697], [5.993, 0.957, 15.208], [9.112, 2.368, 17.518], [3.788, 1.595, 19.896], [5.981, 0.932, 20.932], [2.564, 6.757, 20.91], [1.394, 5.953, 13.701], [2.181, 1.121, 17.306], [0.332, 4.742, 18.877], [9.698, 9.195, 15.822], [4.37, 8.735, 15.17], [4.182, 0.15, 20.799], [9.557, 9.263, 17.783], [3.214, 0.645, 15.75], [6.69, 4.682, 13.661], [0.088, 4.611, 16.027]]}, "run_times": ["melt and quench of 2 cells with the learned potential PET-MAD, 64 runs (172 atoms): 2,239 to 7,518 s each on 4 vCPUs (AMD EPYC, Intel Xeon).", "r²SCAN relaxation, 127 runs (172 atoms): 419 to 7,161 s each on 16 vCPUs (AMD EPYC, Intel Xeon).", "HSE06 single point, 3 runs (172 atoms): 728 to 854 s each on 16 vCPUs (AMD EPYC)."]}